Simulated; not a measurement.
{"formula": "C4H20I8N2O4Sb2", "space_group": "P2_1/c", "property": "electric field gradients and quadrupole couplings", "method": {"name": "r²SCAN+rVV10", "program": "dft", "known_error": "In our tests on 74 crystals, 83 quadrupole couplings of various elements lay typically 10% from the measured ones, and within 25% four times in five, though small ones can be far off."}, "notes": ["The gradients are for atoms at rest. Vzz is the tensor's principal value of largest size. A coupling is the size of eQVzz/h, for the isotope's tabulated quadrupole moment Q (Stone, IAEA, INDC(NDS)-0833, 2021). A site's number counts its element's sites in the structure's order.", "Spin–orbit coupling is left out, which can move the gradients at and beside Sb and I. In our tests it moved some heavy elements' by next to nothing, and Bi's in Bi₂Se₃ by over half.", "Our tests had no ²H, and no ¹⁴N in a molecule. Where water or a CH₃, NH₃ or NH₄ group turns, a measured coupling is an average, and can be far smaller.", "The remaining notes are on the crystal's structure and ground state.", "The gap in r²SCAN+rVV10 is typically 20 to 30% too narrow, by our tests.", "With spin–orbit coupling a gap in r²SCAN+rVV10 is usually too narrow, so it needn't be nearer the real one than the gap without."], "caution": "Some of these results are doubtful; see the notes after them.", "values": {"sites": {"N": {"Vzz_1e21_V_per_m2": -2.57, "asymmetry": 0.9, "isotope": "14N", "quadrupole_coupling_size_MHz": 1.27, "highest_NQR_line_MHz": 1.24}, "H1": {"Vzz_1e21_V_per_m2": 2.64, "asymmetry": 0.07, "isotope": "2H", "quadrupole_coupling_size_MHz": 0.183, "highest_NQR_line_MHz": 0.14}, "H2": {"Vzz_1e21_V_per_m2": 2.63, "asymmetry": 0.07, "isotope": "2H", "quadrupole_coupling_size_MHz": 0.182, "highest_NQR_line_MHz": 0.139}, "H3": {"Vzz_1e21_V_per_m2": 2.22, "asymmetry": 0.06, "isotope": "2H", "quadrupole_coupling_size_MHz": 0.154, "highest_NQR_line_MHz": 0.117}, "H4": {"Vzz_1e21_V_per_m2": 2.58, "asymmetry": 0.06, "isotope": "2H", "quadrupole_coupling_size_MHz": 0.179, "highest_NQR_line_MHz": 0.137}, "H5": {"Vzz_1e21_V_per_m2": 2.62, "asymmetry": 0.07, "isotope": "2H", "quadrupole_coupling_size_MHz": 0.181, "highest_NQR_line_MHz": 0.139}, "H6": {"Vzz_1e21_V_per_m2": 2.61, "asymmetry": 0.07, "isotope": "2H", "quadrupole_coupling_size_MHz": 0.18, "highest_NQR_line_MHz": 0.138}, "H7": {"Vzz_1e21_V_per_m2": 3.83, "asymmetry": 0.12, "isotope": "2H", "quadrupole_coupling_size_MHz": 0.265, "highest_NQR_line_MHz": 0.206}, "H8": {"Vzz_1e21_V_per_m2": 4.07, "asymmetry": 0.11, "isotope": "2H", "quadrupole_coupling_size_MHz": 0.281, "highest_NQR_line_MHz": 0.218}, "H9": {"Vzz_1e21_V_per_m2": 4.08, "asymmetry": 0.12, "isotope": "2H", "quadrupole_coupling_size_MHz": 0.282, "highest_NQR_line_MHz": 0.22}, "H10": {"Vzz_1e21_V_per_m2": 3.69, "asymmetry": 0.13, "isotope": "2H", "quadrupole_coupling_size_MHz": 0.255, "highest_NQR_line_MHz": 0.2}, "Sb": {"Vzz_1e21_V_per_m2": -5.3, "asymmetry": 0.41, "isotope": "121Sb", "quadrupole_coupling_size_MHz": 69.6, "highest_NQR_line_MHz": 20.2}, "C1": {"Vzz_1e21_V_per_m2": 3.7, "asymmetry": 0.36}, "C2": {"Vzz_1e21_V_per_m2": 3.71, "asymmetry": 0.37}, "O1": {"Vzz_1e21_V_per_m2": -14.5, "asymmetry": 0.78, "isotope": "17O", "quadrupole_coupling_size_MHz": 9.0, "highest_NQR_line_MHz": 2.47}, "O2": {"Vzz_1e21_V_per_m2": -14.0, "asymmetry": 0.82, "isotope": "17O", "quadrupole_coupling_size_MHz": 8.69, "highest_NQR_line_MHz": 2.37}, "I1": {"Vzz_1e21_V_per_m2": -35.2, "asymmetry": 0.43, "Vzz_axis": "at 88° to its shortest bond (to Sb)", "isotope": "127I", "quadrupole_coupling_size_MHz": 586, "highest_NQR_line_MHz": 170}, "I2": {"Vzz_1e21_V_per_m2": 59.3, "asymmetry": 0.1, "Vzz_axis": "towards a neighbouring Sb", "isotope": "127I", "quadrupole_coupling_size_MHz": 986, "highest_NQR_line_MHz": 295}, "I3": {"Vzz_1e21_V_per_m2": -27.2, "asymmetry": 0.92, "Vzz_axis": "at 31° to the line to its nearest atom, an H", "isotope": "127I", "quadrupole_coupling_size_MHz": 453, "highest_NQR_line_MHz": 121}, "I4": {"Vzz_1e21_V_per_m2": 48.0, "asymmetry": 0.22, "Vzz_axis": "at 87° to the line to its nearest atom, an H", "isotope": "127I", "quadrupole_coupling_size_MHz": 799, "highest_NQR_line_MHz": 237}}}, "structure": {"cell": {"a": 7.239, "b": 12.885, "c": 13.917, "beta": 94.2}, "sites": [["N", "4e", 0.0275, 0.0831, 0.0682], ["H", "4e", 0.0247, 0.03, 0.8279], ["H", "4e", 0.0823, 0.1739, 0.9479], ["H", "4e", 0.107, 0.6126, 0.4306], ["H", "4e", 0.1185, 0.1248, 0.1144], ["H", "4e", 0.1725, 0.5535, 0.6063], ["H", "4e", 0.2357, 0.0677, 0.9721], ["H", "4e", 0.3702, 0.2284, 0.1843], ["H", "4e", 0.3831, 0.1172, 0.2234], ["H", "4e", 0.3805, 0.6865, 0.5], ["H", "4e", 0.4323, 0.6284, 0.4105], ["Sb", "4e", 0.2587, 0.519, 0.0894], ["C", "4e", 0.0287, 0.5273, 0.6009], ["C", "4e", 0.0912, 0.0925, 0.969], ["O", "4e", 0.3461, 0.626, 0.4612], ["O", "4e", 0.3569, 0.156, 0.1642], ["I", "4e", 0.0726, 0.6222, 0.9008], ["I", "4e", 0.1215, 0.6811, 0.2039], ["I", "4e", 0.4042, 0.1519, 0.4389], ["I", "4e", 0.4341, 0.0875, 0.7587]], "relaxed_in": "r²SCAN+rVV10", "starting_structure": "a measured one from the Crystallography Open Database"}, "ground_state": {"method": "r²SCAN+rVV10", "program": "dft", "energy_above_hull_meV_per_atom": 46, "magnetic_order": "none"}, "notes_on_the_results": {"notes": ["By Löwdin's projections, I1's p orbital along the axis of Vzz holds 1.95 electrons, and the two across it 1.67 each on average; I2's p orbital along the axis of Vzz holds 1.47 electrons, and the two across it 1.94 each on average; I4's p orbital along the axis of Vzz holds 1.55 electrons, and the two across it 1.92 each on average. These counts move charge from anions to cations, so they compare only between sites with like neighbours, and to about 0.03 electron. In our tests such counts followed large changes of a gradient, but not always those of about 10%.", "Where the asymmetry is near 1, Vzz's sign and axis say little.", "The remaining notes are on the crystal's structure and ground state.", "The ground state's band edges weren't searched for again with spin–orbit coupling, so its gap with that may be too wide."]}, "run_times": {"this_property": ["r²SCAN+rVV10 single point with electric field gradients (80 atoms, 45 k-points): 42 s on 16 vCPUs (AMD EPYC).", "r²SCAN+rVV10 single point (80 atoms, 45 k-points): 58 s on 16 vCPUs (AMD EPYC).", "Together these used 27 vCPU-minutes."]}}